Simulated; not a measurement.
{"formula": "OsSe2Br12", "space_group": "C2/m", "property": "electric field gradients and quadrupole couplings", "method": {"name": "r²SCAN+rVV10", "program": "dft", "known_error": "These runs use the DFT code's usual PAW data, as the ground state did."}, "notes": ["The gradients are for atoms at rest. Vzz is the tensor's principal value of largest size. A coupling is the size of eQVzz/h, for the isotope's tabulated quadrupole moment Q (Stone, IAEA, INDC(NDS)-0833, 2021). A site's number counts its element's sites in the structure's order.", "Spin–orbit coupling is left out, which can move the gradients at and beside Os. In our tests it moved some heavy elements' by next to nothing, and Bi's in Bi₂Se₃ by over half.", "We haven't compared a gradient at Os with measurement, so the known error doesn't cover it.", "The gradients are those of the magnetic state, whose order, uneven filling of the orbitals or slight distortion can give a site a gradient or an asymmetry that the structure's symmetry forbids. Where it makes a site's atoms differ, the largest is given. An NQR line leaves out the hyperfine field of that order, which would split it.", "The gradient at Os depends on how its open d shell is filled, which spin–orbit coupling, left out here, can change. In our tests on four salts of Fe with nearly degenerate d orbitals, the splittings were mostly 1.6 to 3 times too large.", "The remaining notes are on the crystal's structure and ground state.", "Without a U, the gap in r²SCAN+rVV10 of a compound with moments on an open d shell can be several times too narrow.", "The magnetic orders were compared without spin–orbit coupling, which is strong on Os, and can change which is lowest.", "r²SCAN+rVV10 can choose the wrong magnetic order, or give one to a crystal that really has none."], "structure": {"cell": {"a": 14.012, "b": 11.118, "c": 6.427, "beta": 114.08}, "sites": [["Os", "2a", 0, 0, 0], ["Se", "4i", 0.2837, 0, 0.2804], ["Br", "4i", 0.1213, 0, 0.8074], ["Br", "4i", 0.3597, 0, 0.6851], ["Br", "8j", 0.1095, 0.1572, 0.2643], ["Br", "8j", 0.1246, 0.3373, 0.7915]], "relaxed_in": "r²SCAN+rVV10", "starting_structure": "a calculated one from the Materials Project"}, "values": {"sites": {"Os": {"Vzz_1e21_V_per_m2": -35.1, "asymmetry": 0.29, "Vzz_axis": "at 55° to its shortest bond (to Br)", "isotope": "189Os", "quadrupole_coupling_size_MHz": 729, "highest_NQR_line_MHz": 369}, "Se": {"Vzz_1e21_V_per_m2": -13.2, "asymmetry": 0.07}, "Br1": {"Vzz_1e21_V_per_m2": 29.8, "asymmetry": 0.67, "isotope": "79Br", "quadrupole_coupling_size_MHz": 222, "highest_NQR_line_MHz": 119}, "Br2": {"Vzz_1e21_V_per_m2": 73.2, "asymmetry": 0.01, "isotope": "79Br", "quadrupole_coupling_size_MHz": 546, "highest_NQR_line_MHz": 273}, "Br3": {"Vzz_1e21_V_per_m2": 30.4, "asymmetry": 0.67, "isotope": "79Br", "quadrupole_coupling_size_MHz": 227, "highest_NQR_line_MHz": 122}, "Br4": {"Vzz_1e21_V_per_m2": 74.1, "asymmetry": 0.04, "isotope": "79Br", "quadrupole_coupling_size_MHz": 553, "highest_NQR_line_MHz": 277}}}, "ground_state": {"method": "r²SCAN+rVV10", "program": "dft", "energy_above_hull_meV_per_atom": 2, "magnetic_order": "antiferromagnetic"}, "notes_on_the_results": {"notes": ["By Löwdin's projections in the DFT code, Os's d orbitals hold 6.53 electrons, and dxy + dx²−y² − (dxz + dyz)/2 − dz² is −0.54, with z along the axis of Vzz. These counts move charge from anions to cations, so they compare only between sites with like neighbours, and to about 0.03 electron. A positive imbalance makes Vzz more positive, but uneven p orbitals, which aren't counted, often outweigh it."]}, "run_times": {"this_property": ["r²SCAN+rVV10 single point with electric field gradients (30 atoms, 48 k-points, spin-polarised): 49 s on 16 vCPUs (Intel Xeon).", "r²SCAN+rVV10 single point (30 atoms, 48 k-points, spin-polarised): 1.7 min on 16 vCPUs (AMD EPYC).", "Together these used 40 vCPU-minutes."]}}